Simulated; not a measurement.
{"formula": "CaY2", "space_group": "I4/mmm", "property": "plasma frequency and Fermi velocity", "method": {"name": "r²SCAN", "program": "The DFT code and BoltzTraP2 26.3.1", "known_error": "In our tests on 28 metals, its plasma frequencies missed the measured ones by 13% in the median and were mostly too high, most of all in the magnets Fe and FeSn, at 1.7 and 2.6 times the measured."}, "notes": ["BoltzTraP2 interpolated the bands from 456 irreducible k-points. The sums over the Fermi surface are at 300 K, without spin–orbit coupling. The plasma frequency is Drude's, unscreened. All electrons are taken to have one mean free path λ, which isn't calculated. Correlations that make electrons heavier are left out.", "These are the figures of the magnetic order that is given, and can change much with that order.", "The remaining notes are on the crystal's structure and ground state.", "r²SCAN can give a metal moments that are too large, or that the real one lacks, and can choose the wrong order."], "caution": "The crystal's structure or ground state is in some doubt; see the notes after the results.", "structure": {"cell": {"a": 3.78, "c": 15.215}, "sites": [["Ca", "2a", 0, 0, 0], ["Y", "4e", 0, 0, 0.3227]], "relaxed_in": "r²SCAN", "starting_structure": "a calculated one from the Alexandria database"}, "values": {"plasma_frequency_eV": 2.38, "rms_fermi_velocity_1e5_m_per_s": 2.91, "resistivity_times_mean_free_path_1e-16_ohm_m2": 27.6, "lowest_plasma_frequency_eV": 1.68, "highest_plasma_frequency_eV": 2.66, "resistivity_times_mean_free_path_along_best_axis_1e-16_ohm_m2": 22.4, "resistivity_times_mean_free_path_along_worst_axis_1e-16_ohm_m2": 51.1, "spin_polarisation_of_current_percent": -45}, "ground_state": {"method": "r²SCAN", "program": "dft", "energy_above_hull_meV_per_atom": 96, "magnetic_order": "ferromagnetic"}, "notes_on_the_results": {"notes": ["The plasma frequency is 2.66 eV in the ab plane and 1.68 along c, with a root mean square of 2.38.", "The resistivity times λ is 22.4 × 10⁻¹⁶ Ω m² in the ab plane and 51.1 along c, with a harmonic mean of 27.6.", "The mean plasma frequency is 1.25 eV for the majority spin and 2.02 eV for the minority spin, which add in squares. In these sums the two spins have 0.35 and 0.58 states per eV and atom, with root-mean-square velocities of 2.49 and 3.14 × 10⁵ m/s. With one relaxation time, the current's spin polarisation is 45%, in favour of the minority spin.", "The remaining notes are on the crystal's structure and ground state.", "Another structure of this formula, one built by analogy in space group C2/m, lies 43 meV per atom below the crystal."]}, "run_times": {"this_property": ["r²SCAN single point with band energies (3 atoms, 1,944 k-points, bands at 72 k-points, spin-polarised): 22 s on 4 vCPUs (AMD EPYC).", "r²SCAN single point with band energies, 4 runs (3 atoms, 1,944 k-points, spin-polarised): from 10 s (bands at 456 k-points) to 14 s (bands at 320 k-points) on 16 vCPUs, summing to 48 s.", "BoltzTraP2, band interpolation and Boltzmann transport, 3 runs (3 atoms): from 4 s (8 bands, 72 irreducible k-points) to 6 s (9 bands, 456 irreducible k-points) on 4 vCPUs (AMD EPYC), summing to 14 s.", "Together these used 15 vCPU-minutes."]}}